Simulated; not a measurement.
{"formula": "La2Pt4Sb3As", "space_group": "P-4m2", "property": "electric field gradients and quadrupole couplings", "method": {"name": "r²SCAN", "program": "dft", "known_error": "In our tests on 74 crystals, 83 quadrupole couplings of various elements lay typically 10% from the measured ones, and within 25% four times in five, though small ones can be far off."}, "notes": ["The gradients are for atoms at rest. Vzz is the tensor's principal value of largest size. A coupling is the size of eQVzz/h, for the isotope's tabulated quadrupole moment Q (Stone, IAEA, INDC(NDS)-0833, 2021). A site's number counts its element's sites in the structure's order.", "Spin–orbit coupling is left out, which can move the gradients at and beside Pt and Sb. In our tests it moved some heavy elements' by next to nothing, and Bi's in Bi₂Se₃ by over half."], "caution": "Some of these results are doubtful; see the notes after them.", "values": {"sites": {"La": {"Vzz_1e21_V_per_m2": -2.07, "asymmetry": 0.53, "isotope": "139La", "quadrupole_coupling_size_MHz": 10.3, "highest_NQR_line_MHz": 2.15}, "Pt1": {"Vzz_1e21_V_per_m2": null}, "Pt2": {"Vzz_1e21_V_per_m2": null}, "Pt3": {"Vzz_1e21_V_per_m2": null}, "Sb1": {"Vzz_1e21_V_per_m2": -10.3, "asymmetry": 0.0, "isotope": "121Sb", "quadrupole_coupling_size_MHz": 135, "highest_NQR_line_MHz": 40.6}, "Sb2": {"Vzz_1e21_V_per_m2": 0.3, "asymmetry": 0.89, "isotope": "121Sb", "quadrupole_coupling_size_MHz": 3.99, "highest_NQR_line_MHz": 1.07}, "As": {"Vzz_1e21_V_per_m2": -7.47, "asymmetry": 0.0, "Vzz_axis": "along c", "isotope": "75As", "quadrupole_coupling_size_MHz": 56.2, "highest_NQR_line_MHz": 28.1}}}, "structure": {"cell": {"a": 4.68, "c": 10.164}, "sites": [["La", "2g", 0, 0.5, 0.2487], ["Pt", "1a", 0, 0, 0], ["Pt", "1b", 0.5, 0.5, 0], ["Pt", "2g", 0, 0.5, 0.6138], ["Sb", "1c", 0.5, 0.5, 0.5], ["Sb", "2g", 0, 0.5, 0.8706], ["As", "1d", 0, 0, 0.5]], "relaxed_in": "r²SCAN", "starting_structure": "a calculated one from the Alexandria database"}, "ground_state": {"method": "r²SCAN", "program": "dft", "energy_above_hull_meV_per_atom": 54, "magnetic_order": "none"}, "notes_on_the_results": {"notes": ["In 10²¹ V/m², Vzz comes out as −10.1 (asymmetry 0.00) at Pt1, −10.2 (asymmetry 0.00) at Pt2 and +7.14 (asymmetry 0.16) at Pt3. That isn't given as a value, since it's what is left of large parts that cancel, on which our codes have disagreed.", "By Löwdin's projections, As's p orbital along the axis of Vzz holds 1.27 electrons, and the two across it 1.13 each on average. These counts move charge from anions to cations, so they compare only between sites with like neighbours, and to about 0.03 electron. In our tests an imbalance of under 0.2 electron followed the gradient poorly.", "At La, Sb1 and Sb2, a coarser mesh of k-points may change the gradient by up to a quarter, or by 0.04 × 10²¹ V/m² where it is small.", "Where the asymmetry is near 1, Vzz's sign and axis say little."]}, "run_times": {"this_property": ["r²SCAN single point with electric field gradients, 2 runs (10 atoms): 15 s (968 k-points) and 60 s (1,800 k-points) on 16 vCPUs.", "r²SCAN single point (10 atoms, 384 k-points): 70 s on 4 vCPUs (Intel Xeon).", "Together these used 25 vCPU-minutes."]}}